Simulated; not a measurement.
{"material": "amorphous SiO₂/largely crystalline HfO₂ with an oxide layer of 75% Pr and 25% Sc", "family": "dipole layers between amorphous silica and largely crystalline hafnia", "design": {"dopant": "Pr", "codopant": "Sc", "share": 25}, "added_cations_1e14_per_cm2": {"Pr": 5.44, "Sc": 1.81}, "method": "Learned potentials made this structure. NEP89 quenched the two films, and PET-MAD relaxed them, and then, with every mass set to 25 u, melted the middle of the stack at 5000 K, held it at 3200 K for 4.5 ps, cooled it to 1400 K in 9 ps and then to 100 K, and relaxed it. r²SCAN in our DFT code at 500 eV (PAW, Γ point, dipole correction) then relaxed it for up to 12 steps, towards 0.12 eV/Å. Atoms tagged 0 stayed where the potentials put them, and those tagged 2 moved as one body. The undoped stacks' and crystalline oxides' values were calculated beforehand in our DFT code, with the same PAW files. A threshold shift is the vacuum step of a blank, which is the same stack with a layer of HfO₂, less this stack's. The learned potential is poor for open 4f shells, so it melted La in place of Pr, and only the DFT relaxation tells the two apart. There Pr is trivalent, with its 4f electrons held in the core, so their levels are left out of the gap.", "check_against_measurements": "This method missed its check: for six elements, differences between mean shifts were 0.32 V off, where 0.25 was allowed and predicting no change gives 0.44. That supports a large change's direction, and not its size. The other quantities are unchecked. No measured shift was compared for Pr. Measured with Sc alone, in other stacks: −0.05 V for a whole film of its oxide, with fixed charge taken out (Adachi et al., ECS Transactions 11(4), 157, 2007).", "limits": "There is no silicon channel, gate metal or fixed charge, and the layer was put at the interface by hand. The potentials have no explicit long-range electrostatics. PET-MAD's energies favour large dipoles more than r²SCAN's do, so it probably exaggerates differences between layers. The slab's free faces can set its gap. The melt's height is fixed by an assumed volume for each oxide, which the added thickness mostly repeats.", "note": "This is one small glass. Its step scatters from glass to glass by 0.6 to 1.2 V, depending on the layer, so only the mean of many is a prediction. A state's shares are as our DFT code divides it among the atoms, and another division would give other shares.", "caution": "Some of these results are doubtful; see the notes after them.", "zero_of_the_shifts": "The blank only adds HfO₂ to HfO₂, which should shift nothing, yet its vacuum step lies 0.26 ± 0.05 V from that of the stack with no layer, for an unknown cause. So the zero of these shifts is unsure by about that much, and those from the blank were mostly more negative than the measured ones.", "threshold_shift_of_all_cells_V": {"mean": -0.651, "standard_error": 0.072, "cells": 128, "mean_from_the_stack_with_no_layer": -0.387}, "r2SCAN": {"vacuum_step_hafnia_less_silica_eV": -0.28, "slab_gap_eV": 4.075, "highest_filled_state_shares": {"O": 0.95, "Si": 0.0, "Hf": 0.04, "Pr": 0.0, "Sc": 0.0}, "lowest_empty_state_shares": {"O": 0.35, "Si": 0.03, "Hf": 0.11, "Pr": 0.06, "Sc": 0.45}, "threshold_shift_V": -1.4, "largest_force_left_eV_per_angstrom": 0.096, "dopants": {"Pr": {"effective_coordination_number": 5.05, "oxygen_bond_angstrom": 2.379, "share_of_its_oxygens_on_Si": 0.38, "share_of_its_oxygens_on_Hf": 0.65}, "Sc": {"effective_coordination_number": 5.28, "oxygen_bond_angstrom": 2.062, "share_of_its_oxygens_on_Si": 0.36, "share_of_its_oxygens_on_Hf": 0.73}}, "Si_O_Si_bridges": 42, "oxygens_on_one_Si": 12, "O_O_bonds": 0}, "structure_from_the_learned_potentials": {"cell_angstrom": [10.5, 10.5, 30.0], "elements": "O O Si O O Si O Si Si O O O Si O O O O O O O O O O Si O O O O O Si Si O Si Si O O O O Si O O O O Si Si O Si Si Si O O Si Si O Si O O O Si O O O Si O Si O O Si O O O Si O O Hf O O O Hf O Hf O O O O O O Hf O O Hf O O O O O Hf O Hf O Hf O Hf O Hf Hf O Hf Hf Hf O Hf O O Hf O O Hf O Hf O Hf O O O O O O O O Hf Hf O Hf O O O O Hf O Hf O O O O Pr Pr Sc Pr O O O O O O Pr Sc O O O O Pr O Pr", "tags": "10111001000001111011110001100110010111100010001010000010110100100001101012122121121112211211112112221122221222212121212211221221111211122221121211111111111111111111", "positions_angstrom": [[7.087, 7.926, 11.893], [4.267, 9.809, 9.104], [3.337, 1.412, 12.063], [3.398, 5.16, 14.609], [4.332, 4.3, 16.971], [1.011, 0.326, 7.057], [6.202, 9.382, 7.183], [9.357, 10.407, 12.53], [4.406, 6.244, 7.525], [1.91, 1.123, 5.955], [3.037, 5.492, 7.916], [6.726, 3.792, 5.496], [10.164, 8.204, 6.944], [1.059, 6.726, 10.477], [9.853, 1.457, 12.465], [0.178, 9.474, 12.784], [8.468, 3.553, 11.838], [7.624, 4.59, 7.914], [1.868, 9.5, 10.625], [8.264, 10.243, 13.696], [4.58, 1.397, 13.105], [3.304, 1.098, 10.482], [8.337, 10.475, 8.174], [10.288, 6.881, 9.485], [7.386, 8.302, 9.222], [1.994, 3.926, 9.68], [8.763, 9.762, 11.117], [5.408, 3.419, 7.777], [9.9, 5.67, 8.479], [1.669, 9.471, 12.224], [6.462, 7.753, 13.379], [10.489, 1.35, 7.762], [3.357, 1.663, 6.482], [1.984, 4.007, 11.278], [8.288, 2.269, 6.842], [0.528, 3.676, 11.788], [2.616, 5.408, 11.853], [0.498, 6.324, 13.229], [8.086, 8.326, 10.706], [9.252, 4.658, 5.992], [2.946, 2.609, 7.763], [0.332, 9.541, 6.331], [2.331, 8.002, 12.56], [2.288, 4.052, 8.091], [7.985, 3.82, 6.524], [8.599, 2.178, 9.478], [7.665, 2.64, 10.757], [4.647, 9.438, 7.563], [2.816, 10.309, 9.604], [0.233, 6.815, 6.309], [1.908, 10.267, 8.281], [6.268, 4.406, 8.767], [8.918, 1.454, 8.08], [4.84, 5.424, 6.159], [3.188, 4.185, 15.847], [10.433, 8.205, 8.558], [2.381, 0.318, 12.807], [6.502, 3.75, 10.224], [7.622, 9.087, 7.837], [9.125, 7.103, 10.585], [4.16, 0.255, 6.71], [5.475, 5.844, 8.734], [9.8, 3.111, 12.709], [4.175, 7.852, 7.316], [10.364, 5.351, 6.947], [8.543, 8.26, 6.784], [1.026, 4.237, 7.09], [1.505, 6.614, 12.052], [5.332, 6.596, 13.264], [4.233, 2.712, 5.566], [6.89, 1.508, 11.58], [5.255, 3.833, 6.181], [5.04, 7.599, 16.747], [6.711, 0.717, 24.444], [4.415, 0.784, 19.098], [6.714, 4.216, 24.454], [1.46, 0.715, 24.445], [8.249, 0.476, 19.912], [2.755, 9.457, 24.076], [5.611, 9.124, 13.704], [9.352, 6.536, 18.936], [9.481, 2.464, 22.685], [5.629, 0.625, 20.831], [0.495, 9.251, 18.683], [5.514, 2.482, 18.876], [9.152, 7.716, 24.497], [6.759, 5.963, 22.492], [1.777, 5.963, 20.368], [0.363, 4.146, 20.892], [6.756, 9.466, 22.487], [4.033, 0.86, 15.212], [3.072, 9.121, 18.459], [3.502, 0.902, 17.168], [5.562, 7.806, 20.729], [6.76, 2.473, 22.49], [8.311, 5.034, 19.695], [1.508, 2.563, 20.415], [1.508, 5.961, 22.492], [2.758, 2.46, 24.078], [6.712, 7.718, 24.446], [9.873, 0.411, 18.66], [2.861, 0.585, 20.32], [8.007, 9.463, 24.071], [4.228, 9.459, 22.685], [0.094, 0.714, 22.971], [8.008, 2.462, 24.075], [2.942, 7.735, 20.56], [8.008, 5.963, 24.077], [2.756, 5.958, 24.08], [0.093, 7.713, 22.971], [3.901, 7.71, 24.502], [1.775, 2.236, 17.192], [3.906, 4.209, 24.504], [6.265, 4.136, 14.686], [5.342, 7.711, 22.974], [3.254, 5.987, 18.846], [4.23, 5.961, 22.692], [1.714, 9.3, 20.388], [1.459, 7.71, 24.447], [0.096, 4.214, 22.975], [5.754, 5.905, 18.725], [1.795, 9.309, 16.95], [9.152, 0.711, 24.496], [9.479, 9.465, 22.679], [0.777, 0.555, 16.769], [3.9, 0.705, 24.498], [1.51, 2.47, 22.491], [5.966, 0.711, 15.313], [0.286, 2.284, 18.631], [2.867, 2.675, 18.791], [4.429, 7.608, 18.913], [5.347, 4.213, 22.979], [0.347, 7.633, 20.839], [4.334, 4.254, 19.17], [2.914, 4.207, 20.658], [4.232, 2.463, 22.691], [1.506, 9.461, 22.488], [9.156, 4.212, 24.498], [5.342, 0.711, 22.972], [1.656, 4.205, 16.49], [6.915, 9.505, 20.346], [1.463, 4.213, 24.453], [3.011, 9.688, 15.282], [9.48, 5.963, 22.688], [9.861, 3.704, 14.179], [0.017, 5.702, 15.385], [7.401, 2.702, 20.26], [6.782, 6.102, 20.449], [6.491, 5.605, 16.374], [8.762, 6.35, 17.048], [5.708, 9.628, 18.682], [5.677, 4.319, 20.814], [0.648, 5.893, 18.742], [1.497, 7.589, 16.044], [7.379, 7.423, 14.677], [7.019, 9.302, 16.289], [6.468, 0.462, 13.273], [3.017, 3.0, 12.055], [8.609, 10.328, 17.302], [3.029, 2.607, 15.307], [0.344, 0.698, 20.764], [5.213, 4.337, 12.934], [8.015, 7.851, 19.802], [3.62, 7.509, 14.767]]}, "structure_after_r2SCAN": {"cell_angstrom": [10.5, 10.5, 30.0], "elements": "O O Si O O Si O Si Si O O O Si O O O O O O O O O O Si O O O O O Si Si O Si Si O O O O Si O O O O Si Si O Si Si Si O O Si Si O Si O O O Si O O O Si O Si O O Si O O O Si O O Hf O O O Hf O Hf O O O O O O Hf O O Hf O O O O O Hf O Hf O Hf O Hf O Hf Hf O Hf Hf Hf O Hf O O Hf O O Hf O Hf O Hf O O O O O O O O Hf Hf O Hf O O O O Hf O Hf O O O O Pr Pr Sc Pr O O O O O O Pr Sc O O O O Pr O Pr", "tags": "10111001000001111011110001100110010111100010001010000010110100100001101012122121121112211211112112221122221222212121212211221221111211122221121211111111111111111111", "positions_angstrom": [[7.045, 7.963, 11.819], [4.267, 9.809, 9.104], [3.342, 1.378, 11.963], [3.494, 4.666, 14.324], [4.384, 3.749, 16.622], [1.011, 0.326, 7.057], [6.202, 9.382, 7.183], [9.405, 10.317, 12.498], [4.406, 6.244, 7.525], [1.91, 1.123, 5.955], [3.037, 5.492, 7.916], [6.726, 3.792, 5.496], [10.164, 8.204, 6.944], [1.047, 6.702, 10.46], [9.888, 1.363, 12.391], [0.237, 9.413, 12.794], [8.443, 3.466, 11.86], [7.624, 4.59, 7.914], [1.881, 9.469, 10.627], [8.265, 10.138, 13.608], [4.657, 1.331, 12.875], [3.227, 1.12, 10.387], [8.337, 10.475, 8.174], [10.288, 6.881, 9.485], [7.386, 8.302, 9.222], [1.97, 3.891, 9.659], [8.854, 9.693, 11.065], [5.408, 3.419, 7.777], [9.9, 5.67, 8.479], [1.725, 9.367, 12.233], [6.264, 7.587, 13.178], [10.489, 1.35, 7.762], [3.357, 1.663, 6.482], [1.932, 3.949, 11.257], [8.288, 2.269, 6.842], [0.462, 3.619, 11.72], [2.588, 5.338, 11.786], [0.572, 6.204, 13.275], [8.102, 8.298, 10.684], [9.252, 4.658, 5.992], [2.946, 2.609, 7.763], [0.332, 9.541, 6.331], [2.36, 7.885, 12.459], [2.288, 4.052, 8.091], [7.985, 3.82, 6.524], [8.599, 2.178, 9.478], [7.666, 2.587, 10.749], [4.647, 9.438, 7.563], [2.802, 10.275, 9.594], [0.233, 6.815, 6.309], [1.908, 10.267, 8.281], [6.268, 4.406, 8.767], [8.918, 1.454, 8.08], [4.84, 5.424, 6.159], [3.219, 3.668, 15.529], [10.433, 8.205, 8.558], [2.494, 0.225, 12.777], [6.501, 3.726, 10.217], [7.622, 9.087, 7.837], [9.104, 7.048, 10.568], [4.16, 0.255, 6.71], [5.475, 5.844, 8.734], [9.795, 2.997, 12.687], [4.175, 7.852, 7.316], [10.364, 5.351, 6.947], [8.543, 8.26, 6.784], [1.026, 4.237, 7.09], [1.474, 6.524, 12.03], [5.202, 6.414, 12.866], [4.233, 2.712, 5.566], [6.893, 1.408, 11.476], [5.255, 3.833, 6.181], [4.867, 7.15, 16.455], [6.567, 0.148, 24.038], [4.263, 0.238, 18.738], [6.57, 3.648, 24.048], [1.316, 0.146, 24.038], [8.122, -0.025, 19.566], [2.612, 8.889, 23.669], [5.443, 8.975, 13.548], [9.273, 6.015, 18.764], [9.338, 1.896, 22.278], [5.452, 0.056, 20.443], [0.462, 8.783, 18.318], [5.415, 1.901, 18.482], [9.009, 7.148, 24.09], [6.616, 5.395, 22.086], [1.638, 5.362, 19.929], [0.244, 3.606, 20.481], [6.612, 8.898, 22.08], [3.891, 0.347, 14.785], [3.052, 8.73, 18.252], [3.271, 0.269, 16.746], [5.4, 7.271, 20.329], [6.616, 1.905, 22.084], [8.184, 4.478, 19.383], [1.408, 2.008, 20.015], [1.364, 5.392, 22.086], [2.614, 1.892, 23.672], [6.568, 7.149, 24.039], [9.776, -0.102, 18.313], [2.717, 0.105, 20.008], [7.864, 8.895, 23.664], [4.084, 8.891, 22.278], [-0.05, 0.146, 22.564], [7.865, 1.894, 23.668], [2.75, 7.144, 20.166], [7.864, 5.395, 23.671], [2.613, 5.39, 23.673], [-0.051, 7.145, 22.565], [3.758, 7.142, 24.096], [1.638, 1.751, 16.793], [3.762, 3.64, 24.098], [6.402, 3.853, 14.374], [5.198, 7.142, 22.568], [3.131, 5.411, 18.445], [4.087, 5.393, 22.285], [1.636, 8.8, 20.007], [1.316, 7.142, 24.041], [-0.047, 3.646, 22.568], [5.627, 5.379, 18.356], [1.822, 8.964, 16.656], [9.009, 0.143, 24.089], [9.336, 8.896, 22.273], [0.628, 0.077, 16.382], [3.757, 0.137, 24.091], [1.367, 1.902, 22.085], [5.813, 0.441, 15.135], [0.183, 1.786, 18.259], [2.794, 2.075, 18.369], [4.265, 7.042, 18.567], [5.203, 3.645, 22.572], [0.135, 6.984, 20.367], [4.253, 3.683, 18.764], [2.788, 3.625, 20.228], [4.089, 1.895, 22.285], [1.362, 8.893, 22.082], [9.012, 3.643, 24.092], [5.198, 0.143, 22.566], [1.71, 3.758, 16.195], [6.802, 8.995, 19.958], [1.32, 3.645, 24.046], [2.824, 9.193, 14.85], [9.337, 5.395, 22.282], [9.903, 3.477, 14.181], [0.064, 5.374, 15.51], [7.264, 2.177, 19.881], [6.632, 5.567, 20.069], [6.474, 5.28, 16.087], [8.667, 5.951, 16.836], [5.649, 9.156, 18.27], [5.535, 3.77, 20.414], [0.516, 5.31, 18.251], [1.59, 7.135, 15.966], [7.104, 7.173, 14.499], [6.742, 8.978, 16.062], [6.484, 0.321, 13.17], [2.955, 2.934, 12.027], [8.526, 9.748, 17.016], [2.963, 2.112, 14.985], [0.21, 0.127, 20.369], [5.233, 4.115, 12.671], [7.865, 7.316, 19.5], [3.494, 7.012, 14.537]]}, "notes_on_the_results": {"known_limit": "Where our DFT code holds a lanthanide's 4f shell in the core, it uses pslibrary's PAW files with an added f projector. That projector was set by agreement with VASP, so a repeat in VASP isn't wholly independent. "}, "run_times": ["melt and quench of 2 cells with the learned potential PET-MAD, 64 runs (164 atoms): 2,229 to 6,141 s each on 4 vCPUs (AMD EPYC, Intel Xeon).", "r²SCAN relaxation in our DFT code, 128 runs (164 atoms): 141 to 1,591 s each on 16 vCPUs (AMD EPYC, Intel Xeon).", "HSE06 single point in our DFT code, 4 runs (164 atoms): 401 to 1,098 s each on 16 vCPUs (AMD EPYC, Intel Xeon)."]}